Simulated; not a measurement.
{"material": "A stack of MoSe₂, MoSe₂ and WSe₂, from the bottom, stacked as AbA CaC AcA", "series": ["A stack of MoSe₂, MoSe₂ and WSe₂, from the bottom: the stacking changes"], "method": "Plane-wave PAW DFT in VASP, with static nuclei and a dipole correction, for a free-standing stack. It's relaxed in r²SCAN+rVV10 at 380 eV and 12×12 k-points, and again in each of rev-vdW-DF2, optB86b-vdW and LDA, on that method's own lattice. The layers are strained to one lattice, at which their tensions cancel, so there is no moiré. HSE06-D3(BJ) gives single points on the r²SCAN+rVV10 structures, at 350 eV and 9×9 k-points. Levels are generalised Kohn–Sham ones, on the mesh and the lines of symmetry, or for HSE06 on its mesh and at the main method's edges and valleys. Spin–orbit coupling is left out unless it's named, and starts with spin were tried in r²SCAN+rVV10. Each layer's type of structure is assumed, and it may never have been made in that form. The stacking is chosen, and keeps its threefold symmetry. It needn't be the lowest. The FFT grids are set by hand, so that compared runs share them, and VASP warns wherever one is under its accurate size.", "definitions": "A stacking's letters are its planes' sites from the bottom, with capitals for the anions and a space between layers. Two layers are parallel if the sites run the same way from the first plane of each to its second. The binding energy is against the layers alone on the same lattice, per area of one interface, and a spacing is between the facing planes of atoms. The potential's step is the electrostatic potential in the vacuum above less that below, and so is positive where the dipole points up. An electron's vacuum level is that much higher below than above. The polarisation is the dipole per area, which is ε₀ times the step. The moved electrons are those that cross the middle of a gap as the layers are put together.", "known_errors": ["Against measurements, r²SCAN+rVV10's mean absolute error, as a share of their mean, is 16% for the steps of BN's and four dichalcogenides' parallel stacks of 2 to 6 layers (chiefly Wang et al., arXiv:2108.07659, and Cao et al., arXiv:2407.20303; 14 values, mostly too low; 18% in changes between like cases, with 13 of 16 the right way; mark met); 0.3% for hexagonal layers' lattice constants, against their bulk crystals' (11 values, mostly too high; 2.2% in changes between like cases, with 53 of 53 the right way; mark met); 1.6% for the distances between layers' middles, against their bulk crystals' (13 values, mostly too high; 3.4% in changes between like cases, with 67 of 67 the right way; mark met). The marks are our own, and were set beforehand.", "r²SCAN+rVV10's steps are 10% off measured ones in bilayers and 20% in thicker stacks, for BN and dichalcogenides. It puts MoS₂'s above those of WS₂, MoSe₂ and WSe₂, where the one study of all four puts it lowest.", "The LDA has no long-range dispersion. Its binding energies in an early sample of bilayers differ from r²SCAN+rVV10's by 34% (144 cases, mostly below, and 50% at worst).", "Band edges and gaps weren't checked against measurements. These methods' gaps, HSE06's included, are usually under a free layer's quasiparticle gap."], "layers": [{"layer": "MoSe₂", "structure": "trigonal prismatic (H)", "r²SCAN+rVV10": {"own_lattice_constant_A": 3.302, "strain_percent": 0.01, "size_of_its_own_step_V": 0.0}}, {"layer": "WSe₂", "structure": "trigonal prismatic (H)", "r²SCAN+rVV10": {"own_lattice_constant_A": 3.303, "strain_percent": -0.02, "size_of_its_own_step_V": 0.0}}], "each_layer_against_the_one_below": ["parallel", "antiparallel"], "lattice_constant_A": {"r²SCAN+rVV10": 3.303, "rev-vdW-DF2": 3.296, "optB86b-vdW": 3.293, "LDA": 3.247}, "binding_energy_meV_per_A2": {"r²SCAN+rVV10": 21.86, "LDA": 13.3}, "spacings_from_the_bottom_A": {"r²SCAN+rVV10": [3.25, 3.257], "rev-vdW-DF2": [3.155, 3.169], "optB86b-vdW": [3.167, 3.18], "LDA": [3.044, 3.057]}, "potential's_step_mV": {"r²SCAN+rVV10": 84.6, "rev-vdW-DF2": 94.9, "optB86b-vdW": 92.0, "LDA": 114.2, "HSE06-D3(BJ)": 75.4}, "methods_agree_on_its_sign": "yes", "polarisation_pC_per_m": {"r²SCAN+rVV10": 0.749, "rev-vdW-DF2": 0.84, "optB86b-vdW": 0.815, "LDA": 1.011, "HSE06-D3(BJ)": 0.668}, "electrons_moved_up_across_each_gap_1e12_per_cm2": {"r²SCAN+rVV10": [-1.59, -0.95]}, "gap_eV": {"r²SCAN+rVV10": 1.221, "rev-vdW-DF2": 1.04, "rev-vdW-DF2 with spin–orbit coupling": 0.921, "optB86b-vdW": 1.064, "LDA": 0.962, "HSE06": 1.626}, "valence_and_conduction_edges_against_the_vacuum_above_eV": {"r²SCAN+rVV10": [-5.21, -3.989], "rev-vdW-DF2": [-5.204, -4.164], "rev-vdW-DF2 with spin–orbit coupling": [-5.092, -4.17], "optB86b-vdW": [-5.169, -4.105], "LDA": [-5.156, -4.194], "HSE06": [-5.408, -3.782]}, "their_places": {"r²SCAN+rVV10": ["Γ, with 18%, 54% and 28% on the layers from the bottom", "0.56 of the way from Γ to K, with 28%, 61% and 11% on the layers from the bottom"], "rev-vdW-DF2 with spin–orbit coupling": ["K, with 0%, 2% and 98% on the layers from the bottom", "0.56 of the way from Γ to K, with 25%, 57% and 17% on the layers from the bottom"], "HSE06": ["Γ, with 16%, 52% and 32% on the layers from the bottom", "K, with 0%, 100% and 0% on the layers from the bottom"]}, "r²SCAN+rVV10_structure": {"cell_A": [[2.8601, -1.6513, 0.0], [2.8601, 1.6513, 0.0], [0.0, 0.0, 31.0]], "fractional_positions": {"Se": "0.0000 0.0000 0.2341; 0.0000 0.0000 0.3413; 0.6667 0.6667 0.4461; 0.6667 0.6667 0.5533; 0.0000 0.0000 0.6584; 0.0000 0.0000 0.7660", "Mo": "0.3333 0.3333 0.2877; 0.0000 0.0000 0.4997", "W": "0.6667 0.6667 0.7122"}}, "run_times": ["r²SCAN+rVV10 relaxation in VASP, 8 runs (3 atoms): 31 to 112 s each on 8 vCPUs (AMD EPYC).", "r²SCAN+rVV10 relaxation in VASP, 5 runs (3 to 9 atoms): 89 to 511 s each on 16 vCPUs (AMD EPYC, Intel Xeon).", "r²SCAN+rVV10 single point and bands in VASP (9 atoms): 304 s on 16 vCPUs (AMD EPYC).", "rev-vdW-DF2 relaxation in VASP, 11 runs (3 to 9 atoms): 29 to 507 s each on 8 vCPUs (AMD EPYC).", "rev-vdW-DF2 single point and bands in VASP (9 atoms): 136 s on 16 vCPUs (Intel Xeon).", "rev-vdW-DF2 single point and bands with spin–orbit coupling in VASP (9 atoms): 483 s on 32 vCPUs (AMD EPYC).", "optB86b-vdW relaxation in VASP, 11 runs (3 to 9 atoms): 61 to 360 s each on 8 vCPUs (AMD EPYC, Intel Xeon).", "optB86b-vdW single point and bands in VASP (9 atoms): 125 s on 16 vCPUs (AMD EPYC).", "LDA relaxation in VASP, 11 runs (3 to 9 atoms): 29 to 327 s each on 8 vCPUs (AMD EPYC).", "LDA single point and bands in VASP (9 atoms): 147 s on 16 vCPUs (AMD EPYC).", "r²SCAN+rVV10 single points with spin in VASP (9 atoms): 463 s on 16 vCPUs (AMD EPYC).", "r²SCAN+rVV10 single points of the layers, together and alone, in VASP (9 atoms): 268 s on 16 vCPUs (AMD EPYC).", "HSE06-D3(BJ) single point in VASP (9 atoms): 3,365 s on 32 vCPUs (AMD EPYC)."]}